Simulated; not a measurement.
{"formula": "Sc2Si2O7", "space_group": "C2/m", "property": "point defect", "of": {"defect": "P on Si's site"}, "method": {"name": "HSE06 supercell at one k-point, with the atoms held where r²SCAN left them after a search in PBEsol, and corrected for its size", "program": "VASP 6.6.1, with our DFT code for the band gap and the permittivities, and pydefect 0.10.1 for the correction", "known_error": "Twenty donors' levels were 0.13 eV from measured ones on average, but the eight deeper than 0.1 eV were 0.3 off and the worst 1.2."}, "notes": ["Charges from +1 to −1 were calculated, in a supercell of 88 atoms whose images lie 10.2 Å apart. There, at one mean-value k-point, away from Γ, VASP relaxed ten defect structures with PBEsol, and then, with r²SCAN, the best at each charge that the defect held. A relaxation stops, often at its first step in the second functional, once it is predicted to gain under 4 meV more in the first or 8 meV in the second, and that gain is counted. One that runs out of steps may have up to 50 meV left. The size correction (after Kumagai and Oba) uses a static permittivity of 8.6 to 11.3 by axis.", "Only the nearest neighbours are listed, so longer bonds may be left out.", "The remaining notes are on the crystal's structure and ground state.", "The gap in r²SCAN is typically 20 to 30% too narrow, by our tests."], "caution": "Some of these results are doubtful; see the notes after them.", "structure": {"cell": {"a": 6.514, "b": 8.5, "c": 4.688, "beta": 102.81}, "sites": [["Sc", "4g", 0, 0.3097, 0], ["Si", "4i", 0.2239, 0, 0.408], ["O", "2c", 0, 0, 0.5], ["O", "4i", 0.3939, 0, 0.7204], ["O", "8j", 0.2359, 0.1575, 0.2131]], "relaxed_in": "r²SCAN", "starting_structure": "a measured one from the Crystallography Open Database"}, "values": {"host_band_gap_eV": 6.39, "stable_charges": null, "transition_levels": [{"charges": "+1/-1", "above_valence_band_eV": null, "below_conduction_band_eV": null}]}, "ground_state": {"method": "r²SCAN", "program": "our DFT code", "energy_above_hull_meV_per_atom": 0, "magnetic_order": "none"}, "notes_on_the_results": {"notes": ["VASP then ran HSE06 on three of the defect's structures and on the perfect cell, with the atoms held. Those are the states that were stable in r²SCAN or might become so, and the hybrid hasn't tested any other charge. The valence-band top is the perfect cell's highest level, moved by r²SCAN's step from its k-point to the true top, and the gap of 6.4 eV is HSE06's by our DFT code.", "As the Fermi level rises through the gap, the defect's charge seems to go from +1 to −1. (+1/−1) isn't settled: at a charge of 0, the study in r²SCAN, with self-interaction taken out, traps its electron, and the hybrid binds it less than that study does, and by under 0.6 eV if at all, on a structure from that study. Whatever that state's energy, the charges +1 and −1 cross 5.61 eV above the valence-band top and 0.77 eV below the conduction-band bottom, so the donor level is at least that deep. The charge of −1 may not be stable at all, since the state at a charge of 0 may lie lower.", "Counting from the valence-band top, the study from r²SCAN's energies, in the same gap, has (+1/0) at 5.43 eV; (0/−1) unsettled at 5.49 eV. That study's energy at a charge of 0 isn't plain r²SCAN's, whose self-interaction tends to spread a carrier. The trapped electron's energy is taken from its orbital, as calculated in the same structure without that carrier.", "At a charge of +1, it has 4 O at 1.54 Å, where Si had 4 O at 1.63 Å. At a charge of −1, it has 3 O at 1.64 to 1.67 Å, where Si had 4 O at 1.63 Å (of which 1 O is now 2.14 Å away), and lies 0.4 Å off the site, and one O atom has moved 1.2 Å off its site.", "With self-interaction taken out, the study in r²SCAN traps an electron 0.96 eV from the conduction-band bottom, at a charge of 0. Methods can differ by half an eV or more on such a carrier, even on one structure.", "These further numbers aren't settled. A state at a charge of 0 isn't counted, since a carrier is bound less than in r²SCAN with its self-interaction taken out. If it is counted, then by HSE06's own states, at +1, 0 and −1, the metastable (+1/0) lies 0.26 eV below the conduction-band bottom.", "HSE06 often makes so wide a gap too narrow, by a few tenths of an eV or, in the widest, by over 2 eV, so levels may lie further from one edge or both than is given, and one just inside the true gap may be missed."]}, "run_times": {"this_property": ["Our DFT code, r²SCAN single point (11 atoms, 80 k-points): 6 s on 4 vCPUs (AMD EPYC).", "Our DFT code, HSE06 single point with band energies (11 atoms, 48 k-points, bands at 2 k-points): 16 s on 16 vCPUs (AMD EPYC).", "Our DFT code, r²SCAN single point with band energies (11 atoms, 144 k-points, bands at 4 k-points): 8 s on 4 vCPUs (AMD EPYC).", "Our DFT code, r²SCAN DFPT Γ-point phonons, permittivity and Born charges with their ground state (11 atoms, 80 k-points, further k-points of its own for the field's response): 67 s on 16 vCPUs (Intel Xeon).", "pydefect, finite-size charge corrections, 17 runs: 2 to 4 s each on 4 vCPUs (AMD EPYC), summing to 46 s.", "Its runs, timed or not, include those on the perfect crystal, and the semilocal search for the defect's structures."]}}